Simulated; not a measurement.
{"formula": "Lu2(CN2)3", "space_group": "R32", "property": "band gap under pressure", "method": {"name": "r²SCAN, from cells of slightly less and more volume with the shape and atoms relaxed, at 0 K", "program": "dft", "known_error": "In our tests of r²SCAN on nine mostly stiff crystals without moments, the gap's dE/d ln V was on average 1.0 eV from the measured one and its dE/dP 7 meV per GPa, though a soft crystal's error per GPa can be many times that."}, "notes": ["The remaining notes are on the crystal's structure and ground state.", "A real form can lie above another if it is made at high pressure or temperature. DFT can also misrank two forms, as r²SCAN puts rutile above anatase, and hcp Co above bcc.", "The gap in r²SCAN is typically 20 to 30% too narrow, by our tests."], "caution": "Some of these results are doubtful; see the notes after them.", "structure": {"cell": {"a": 6.223, "c": 14.921}, "sites": [["Lu", "6c", 0, 0, 0.173], ["C", "9d", 0.2865, 0, 0], ["N", "18f", 0.0059, 0.4287, 0.5915]], "relaxed_in": "r²SCAN", "starting_structure": "a calculated one from the Materials Project"}, "values": {"gap_slope_with_pressure_meV_per_GPa": null, "gap_slope_with_log_volume_eV": null, "least_direct_gap_slope_with_log_volume_eV": 0.45, "hydrostatic_bulk_modulus_GPa": 73.5}, "ground_state": {"method": "r²SCAN", "program": "dft", "energy_above_hull_meV_per_atom": 47, "band_gap_eV": 4.05, "magnetic_order": "none"}, "notes_on_the_results": {"notes": ["With 2% less and more volume (steps of 0.02 in ln V), and the shape and atoms relaxed, the pressure changes by +1.50 and −1.44 GPa, which is a bulk modulus of 73.5 GPa. Each 1% of volume changes a by 0.52% and c by −0.04%.", "The r²SCAN gap changes by −20 meV when squeezed and by +6 meV when stretched. Those make no single slope, as the bottom of the conduction bands moves to another k-point when squeezed. The squeezed side alone gives a dE/d ln V of 0.98 eV and the stretched side 0.32, and neither counts as a result.", "The least direct gap changes by −11 meV when squeezed and by +7 meV when stretched, so its dE/d ln V is 0.45 eV and its dE/dP is −6.2 meV per GPa.", "A slope of under 1 eV in the volume is within the method's error, so even its sign is unsure.", "The remaining notes are on the crystal's structure and ground state.", "The crystal lies 47 meV per atom above another structure of this formula, a measured one (COD 4306067) in space group R-3c."]}, "run_times": {"this_property": ["r²SCAN relaxation in a fixed cell, 5 runs (11 atoms, 6×6×6 k-mesh): from 7 s (2 steps) to 11 s (4 steps) on 16 vCPUs (AMD EPYC), summing to 45 s.", "r²SCAN single point with band energies, 3 runs (11 atoms, 4×4×4 k-mesh, bands at 39 k-points): 12 to 14 s each on 4 vCPUs (AMD EPYC), summing to 39 s.", "Together these used 15 vCPU-minutes."]}}